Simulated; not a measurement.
{"what": "Modifying a surface, as before an etch: added HF, on a rearranged form of bare β-Ga₂O₃(010)", "coverage": "7 HF molecules in the cell, which is 5.1 per nm², or 7/2 for each (1×1) cell of the unreconstructed face", "series": "The coverage changes, through 1, 4, 7, 10, 14 and 21 in the cell.", "method": "Plane-wave PAW DFT in our DFT code, with a smooth cutoff centred on 570 eV, a Γ-centred 2×2 mesh, a dipole correction, and Gaussian smearing of 0.02 eV, extrapolated to zero. Slabs and gases were relaxed in r²SCAN+rVV10. RPBE, rev-vdW-DF2 and HSE06 are single points on the r²SCAN+rVV10 structures and lattice, and of those only rev-vdW-DF2 has dispersion. The cell keeps the untreated lattice, so a modified layer can be strained. Energies have no zero-point, thermal or spin–orbit terms, and none is a barrier. Each slab's energy had a search for lower electronic states, spin-polarised ones included (a lighter one in HSE06). Each gas is the lowest of a few shapes, in each functional's own lowest spin, which needn't be the measured ground state.", "starting_surface": "Ga₄₈O₇₂, over 137.4 Å². The slab was cut from the bulk crystal, with 6 planes, of which the lowest 2 are held. Its back is bare and relaxed. All that, and any count in its name, describes the surface as it was first made. A further search with nothing added, on learned potentials and then in DFT, found a rearranged form, which is the start here. Its energy against the first, in eV a cell, is -1.19 in r²SCAN+rVV10, -2.11 in RPBE and -1.30 in rev-vdW-DF2. Back bonds broken: 10 Ga–O. New ones: 14 Ga–O. Atoms other than H, N, O, S and halogens that lie over 1.2 Å from the first places that they best match: 4 Ga (up to 4.7 Å). Its top, from which heights count, lies 1.4 Å above the first form's. A real surface needn't have this form.", "search": "Basin hopping with short anneals, on the learned potentials PET-MAD-XS and PET-MAD-S (1.6), which have no spin, tried 11,091 structures, with the added atoms on the surface, in its bonds and beneath it. From the lowest, 200 more were tried on another learned potential. The lowest from a search that began on the surface as it was first made was a start and a candidate too. The lowest structures with other added elements were also tried here, first on a learned potential. The surface's own atoms could move, but none was added or lost. A structure didn't count if a molecule had come off (but for a hydride that hydrogen bonds hold), if two like added atoms had bonded, if one lay among the held atoms, or if it stood over 6 Å above the starting top. DFT calculated 21 of them and relaxed 14, with PET-MAD-S choosing the optimiser's steps. The lowest in this cell needn't be the real surface's form, nor one that it can reach.", "known_errors": "This surface's values haven't been checked against measurements. On elemental metals, r²SCAN+rVV10 overbound 14 measured adatoms by a mean 12% of their bonds (0.41 eV), and RPBE erred by 5%. Against nine measured enthalpies of reactions among main-group gases, the bare electronic energies were off by a mean 2% (0.16 eV) in r²SCAN+rVV10, 8% in RPBE, 5% in rev-vdW-DF2 and 2% in HSE06. Against four of tungsten's fluorides, which also lack spin–orbit coupling, r²SCAN+rVV10 overbound by a mean 7% (0.9 eV). Removal energies haven't been checked against measurements, and aren't etch rates. They can jump by several eV between coverages, with how well the hole heals. Of about 1,600 whose remaining atoms another calculation also reached, a fifth were over 10% lower with the rest in its lowest known form. RPBE's removal energies can be far below the others'. In one test each on Si, TiN and HfO₂, relaxing the slabs in RPBE at its own volume raised them by 1, 5 and 19% (up to 0.65 eV), which closed under a fifth of that difference. A second search, twice as hard and from another seed, ended over 0.05 eV a cell above or below the first in 3 of 78 plain overlayers, and in 33 of 76 rebuilt layers. Those 33 differed by a median 3% of the mean reaction energy (0.04 eV), and four by over 10%. On the same structures and one k-point, VASP differed from our DFT code by a mean 0.7% in both 173 reaction energies (0.01 eV) and 100 removal energies (0.03 eV). Lower structures can still have been missed. A rebuilt layer's shift of levels depends on the structure that its search ended in, which all the methods share. In 76 such layers a second search moved it by a mean 22% (0.24 eV) in r²SCAN+rVV10, and by up to 2 eV, with a change of sign. It moved 78 plain overlayers' shifts by a mean 4%, and seven of those by 0.05 to 0.5 eV.", "lowest_structure_in_r²SCAN+rVV10": "Back bonds broken in the cell: 14. Added atoms that lie beneath a neighbour, other than H on N, O or a halogen: 0. Atoms other than H, N, O, S and halogens that lie over 1.2 Å from the starting places that they best match: 4 Ga (up to 5.0 Å). Still whole: 0 of the 7 HF. New bonds among the surface's own atoms: 10 Ga–O. These changes count from the rearranged start. Of the back bonds of the surface as it was first made it breaks fewer (none), so some may only undo that rearrangement.", "reaction_energies_eV (negative is downhill)": [{"reaction": "HF(g) → HF(surface, split or whole)", "mean_from_the_starting_surface": {"r²SCAN+rVV10": -2.11, "RPBE": -1.24, "rev-vdW-DF2": -1.78, "HSE06": -1.76}, "methods_on_its_sign": "they agree", "mean_from_4_to_7_in_the_cell": {"r²SCAN+rVV10": -1.86, "RPBE": -0.95, "rev-vdW-DF2": -1.58, "HSE06": -1.43}}], "taking_off_an_atom": {"about": "The energy to take one atom of the surface into the gas, alone or with ligands from within 5 Å. PET-MAD-S ranked up to 12 unlike atoms that have enough within that reach, mostly with only their own and the nearest others, and DFT relaxed what the easiest of those left behind. That had no further search, so each value is an upper bound on its reaction's energy in this cell. A lone atom was taken from a modified site. Bonds and moves are net changes, since a like atom can drop into the hole. Only these products were tried.", "from_this_surface": [{"leaves_as": "GaF₃(g)", "its_unpaired_electrons_in_r²SCAN+rVV10": 0, "energy_eV": {"r²SCAN+rVV10": 5.13, "RPBE": 2.74, "rev-vdW-DF2": 4.18, "HSE06": 4.24}, "methods_on_the_sign": "they agree", "bonds_cut": {"Ga–O": 4, "Ga–F": 3}, "net_bonds_gained_by_the_rest": {"Ga–O": 2}, "its_ligands": "It had none of its 3 ligands, and took 3 from other atoms.", "atoms_tried": 12, "largest_move_of_the_rest_Å": 1.67}, {"leaves_as": "H₂O(g)", "its_unpaired_electrons_in_r²SCAN+rVV10": 0, "energy_eV": {"r²SCAN+rVV10": 2.78, "RPBE": 1.57, "rev-vdW-DF2": 2.35, "HSE06": 2.34}, "methods_on_the_sign": "they agree", "bonds_cut": {"Ga–O": 2, "O–H": 1}, "net_bonds_gained_by_the_rest": {"Ga–O": 1}, "its_ligands": "It had 1 of its 2 ligands, and took 1 from other atoms.", "atoms_tried": 12, "largest_move_of_the_rest_Å": 1.25}]}, "the_modified_layer": {"about": "All in r²SCAN+rVV10, as means over each group. For the surface's own atoms, two numbers are the values before and after the modification. Bonds are judged by distance. A back bond joins two of the starting surface's atoms, other than H and terminal groups, and counts as broken once it's 25% longer or another atom has gone into it. ICOHP (more negative for a stronger covalent bond, and not a bond energy) and the bond order ICOBI come from our DFT code's own, still provisional projection, and compare only between bonds of the same elements. Bader's charges are left out where their basins are in doubt. Löwdin's depend on the projection, and show only trends.", "added_atoms": [{"atoms": "7 F, bonded to 1 Ga", "height_over_those_Å": 1.39, "Bader_charge_e": -0.75, "Löwdin_charge_e": -0.5, "F–Ga": {"length_Å": 1.779, "range_Å": [1.76, 1.81], "ICOHP_eV": -6.79, "ICOBI": 0.62}}, {"atoms": "7 H, bonded to 1 O", "height_over_those_Å": 0.7, "Bader_charge_e": 0.64, "Löwdin_charge_e": 0.42, "H–O": {"length_Å": 0.981, "ICOHP_eV": -9.1, "ICOBI": 0.74}}], "lowest_and_highest_added_atom_over_the_starting_top_Å": [-1.04, -0.03], "mean_distance_to_the_nearest_like_added_atom_Å": {"H": 3.28, "F": 3.22}, "the_surface's_atoms": [{"atoms": "7 Ga, bonded to 1 F of the added atoms", "rise_Å": -0.25, "Bader_charge_e": [1.92, 2.02], "change_of_Löwdin_charge_e": 0.05, "back_bonds_an_atom": {"before": 4.4, "kept": 2.6, "broken": 1.9, "new": {"O": 0.9}}, "kept_back_bonds": {"to": "O", "length_Å": [1.968, 1.907], "ICOHP_eV": [-4.67, -5.14], "ICOBI": [0.51, 0.522]}}, {"atoms": "7 O, bonded to 1 H of the added atoms", "rise_Å": -0.79, "Bader_charge_e": [-1.26, -1.28], "change_of_Löwdin_charge_e": 0.08, "back_bonds_an_atom": {"before": 2.4, "kept": 1.1, "broken": 1.3, "new": {"Ga": 0.9}}, "kept_back_bonds": {"to": "Ga", "length_Å": [1.881, 1.902], "ICOHP_eV": [-5.88, -5.37], "ICOBI": [0.634, 0.544]}}], "broken_back_bonds_in_the_cell": 14}, "levels_eV": {"about": "The edges are the highest filled and lowest empty levels on the mesh, from the vacuum over the top face. The whole slab's are often states of its untreated back, so the upper half's take only levels with a third or more of their weight above about the starting slab's middle, and can jump by 1 eV or more as a level crosses that share. They are a thin slab's, which may be surface states, and aren't the bulk's ionisation energy or electron affinity.", "edges": {"r²SCAN+rVV10": {"before": {"whole_slab": [-7.34, -5.38], "upper_half": [-7.34, -4.66]}, "after": {"whole_slab": [-7.39, -5.27], "upper_half": [-8.4, -4.24]}}, "HSE06": {"before": {"whole_slab": [-8.12, -5.04], "upper_half": [-8.12, -4.31]}, "after": {"whole_slab": [-8.25, -4.94], "upper_half": [-9.26, -3.9]}}}, "rise_of_the_vacuum_level_over_the_held_atoms'_potential": {"r²SCAN+rVV10": -0.09, "RPBE": -0.06, "rev-vdW-DF2": -0.07, "HSE06": -0.06}}, "other_structures": {"others_that_r²SCAN+rVV10_relaxed_to_within_0.01_to_0.2_eV_a_cell": 3, "some_with_other_sites_or_bonds (which needn't be the next lowest)": [{"r²SCAN+rVV10_energy_above_this_one_eV_a_cell": 2.36, "added_atoms": "7 F bonded to 1 Ga; 7 H bonded to 1 O. Broken bonds of the surface's own: 0."}]}, "structure": {"about": "Relaxed in r²SCAN+rVV10, in Cartesian Å, and without its 80 deepest atoms.", "cell": [[11.595, 0.0, 0.0], [-2.913, 11.854, 0.0], [0.0, 0.0, 27.0]], "added": ["F 1.41 11.85 11.12", "F 4.75 7.95 11.12", "F 7.24 11.83 11.11", "F 7.24 0.12 11.11", "F 1.48 0.10 11.09", "F -1.36 7.67 10.93", "F 10.07 4.18 10.92", "H 2.28 10.23 10.51", "H 6.41 1.64 10.48", "H 8.07 10.22 10.47", "H 0.62 1.64 10.46", "H 9.05 6.34 10.43", "H -0.36 5.49 10.42", "H 4.82 5.84 10.11"], "others": ["O 3.05 5.75 9.79", "Ga 4.43 10.82 9.78", "Ga -1.36 10.78 9.76", "Ga 4.25 1.10 9.75", "Ga 10.05 1.09 9.75", "O 5.88 2.02 9.74", "O 2.80 9.92 9.74", "O 5.73 5.95 9.73", "O 8.59 9.91 9.70", "O 8.56 5.91 9.70", "O 0.11 1.97 9.70", "O 0.13 5.92 9.69", "O 2.81 2.23 9.67", "O 0.09 9.70 9.62", "O 8.59 2.17 9.61", "Ga 5.58 7.93 9.55", "O 5.90 9.80 9.55", "Ga -0.22 7.85 9.54", "Ga 8.92 4.01 9.53", "Ga 2.98 4.02 9.34", "Ga 2.86 6.88 8.35", "Ga 1.50 9.96 8.27", "O 1.31 7.92 8.25", "Ga 7.20 1.90 8.24", "Ga 7.27 10.02 8.22", "O 4.28 0.06 8.22", "Ga 5.83 4.89 8.22", "O 4.38 11.84 8.21", "Ga 1.38 1.85 8.21", "O -1.39 11.81 8.20", "O 7.06 7.98 8.20", "Ga 8.62 7.01 8.19", "O 7.40 3.92 8.19", "O 10.10 0.08 8.19", "Ga 0.03 4.88 8.17", "O 4.39 7.87 8.10", "O 1.55 3.85 8.08", "O -1.37 7.84 8.05", "O 10.05 4.00 8.04", "O 4.30 3.90 8.00"]}, "run_times": ["r²SCAN+rVV10 relaxation of the starting surface in our DFT code, with other functionals' single points, 2 runs (120 atoms): 892 to 924 s each on 16 vCPUs (AMD EPYC, Intel Xeon 6975P-C).", "r²SCAN+rVV10 relaxations of a gas in our DFT code, with other functionals' single points, 3 runs (2 to 4 atoms): 88 to 1,851 s each on 8 vCPUs (AMD EPYC, Intel Xeon).", "relaxations with the treatment undone, on the learned potential PET-MAD-S (1.6): 38 s on 16 vCPUs (AMD EPYC).", "HSE06 single points in our DFT code, from r²SCAN+rVV10's states, 2 runs (120 to 131 atoms): 2,570 to 5,541 s each on 32 vCPUs (AMD EPYC 9755, Intel Xeon).", "basin hopping on the learned potentials PET-MAD-XS and PET-MAD-S (1.6), 2 runs (134 atoms): 4,175 to 5,422 s each on 16 vCPUs (AMD EPYC).", "random changes to structures, with no calculation: 11 s on 4 vCPUs (Intel Xeon).", "relaxations with a learned potential, and not DFT, 2 runs (134 atoms): 2 to 30 s each on one shared H100.", "r²SCAN+rVV10 relaxations of a coverage's candidates in our DFT code, with other functionals' single points (134 atoms): 8,516 s on 16 vCPUs (Intel Xeon).", "r²SCAN+rVV10 relaxations of the surfaces that products leave behind, in our DFT code, with other functionals' single points (130 atoms): 6,342 s on 16 vCPUs (Intel Xeon)."]}